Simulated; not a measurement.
{"formula": "La2CuIrO6", "space_group": "P-1", "property": "orbital make-up of the electronic states", "method": {"name": "r²SCAN+U (U = 3 eV on Cu), with Löwdin's projections of the states", "program": "our DFT code", "known_error": "In our tests on eleven compounds of Cr to Ni, VASP's U, which acts on other orbitals than our DFT code's, gave the d states 1 to 9 points more of the valence edge, in one made the lowest empty state another band's, and moved the d states' centre up by up to 0.4 eV and the anion's p down by up to 0.6 in the five where those were compared, while another choice of orbitals often changes a share by 10 to 60% of itself."}, "notes": ["Our DFT code projects the states on free atoms' orbitals, made orthogonal by Löwdin's method, and our own script averages over energy, so counts and shares are approximate.", "A shell's centre is the mean energy of the middle 80% of its filled states, over all its element's atoms, and its marks are the means around their 10% and 90% points. Its count includes its share of the bonds, so a formally empty shell has one too.", "What a shell has below the lowest energy that is counted, as in the 2s bands of N, O and F, is left out, so its count can be short.", "Energies are from the Fermi level, and states are counted down to −12 eV. A shell may have gaps between its marks, so its centre is a mean and needn't be a level. Weight in a distant band can pull a mark far out, and the centre too.", "The U lowers the filled states of the shell that it acts on and raises the empty ones, so these figures depend on its size.", "Densities of states are of both spins, and are converged to about 5%, except beside narrow peaks and in dips. Those at the Fermi level are averaged over about 0.1 eV, so beside a steep edge they take in its tail.", "The rest of the states lies in shells that aren't named, such as most elements' outer s, or in no orbital, as between the atoms. Most metals' empty p shells aren't projected on, so their neighbours' counts and shares take in part of that weight.", "The d shell of La is wide enough to take in part of the neighbours' states, so its weight in the filled states and at the Fermi level can be too high.", "The f shell of La is empty in the free atom, so its count is mixed in from other states, and its weight in the filled states and at the Fermi level depends much on the projection.", "These states are calculated without spin–orbit coupling, which would split Ir 5d.", "The remaining notes are on the crystal's structure and ground state.", "The ground state's two gaps alone don't show whether spin–orbit coupling has inverted the bands.", "The magnetic orders were compared without spin–orbit coupling, which is strong on Ir, and can change which is lowest.", "r²SCAN+U can choose the wrong magnetic order, or give one to a crystal that really has none."], "caution": "The crystal's structure or ground state is in some doubt; see the notes after the results.", "values": {"filled_shells": {"La 5d": {"electrons_per_atom": 1.1, "centre_eV": -4.37, "lower_mark_eV": -6.5, "upper_mark_eV": -1.9}, "La 4f": {"electrons_per_atom": 0.2, "centre_eV": -3.19, "lower_mark_eV": -5.7, "upper_mark_eV": -1.0}, "Cu 3d": {"electrons_per_atom": 9.3, "centre_eV": -4.12, "lower_mark_eV": -6.1, "upper_mark_eV": -2.1}, "Ir 5d": {"electrons_per_atom": 6.6, "centre_eV": -3.76, "lower_mark_eV": -6.7, "upper_mark_eV": -0.4}, "O 2p": {"electrons_per_atom": 4.9, "centre_eV": -3.92, "lower_mark_eV": -6.5, "upper_mark_eV": -1.7}}, "states_at_the_fermi_level_per_eV_per_atom": 0.062, "mean_states_per_eV_per_atom_in_ranges_from_the_fermi_level": {"−1.5 to 0 eV": 0.34, "−0.3 to 0 eV": 0.16, "0 to 0.3 eV": 0.29, "0 to 1.5 eV": 0.13}, "shares_at_the_fermi_level_percent": {"Ir 5d": 55, "O 2p": 35, "La 5d": 3, "Cu 3d": 2, "La 4f": 2, "the rest": 3}, "states_at_the_fermi_level_per_eV_per_atom_of_its_element": {"La 5d": 0.009, "La 4f": 0.005, "Cu 3d": 0.015, "Ir 5d": 0.34, "O 2p": 0.037}}, "structure": {"cell": {"a": 5.557, "b": 5.997, "c": 7.627, "alpha": 90.16, "beta": 89.57, "gamma": 93.97}, "sites": [["La", "2i", 0.0124, 0.4334, 0.25], ["La", "2i", 0.4774, 0.9367, 0.2495], ["Cu", "1a", 0, 0, 0], ["Cu", "1h", 0.5, 0.5, 0.5], ["Ir", "1b", 0, 0, 0.5], ["Ir", "1e", 0.5, 0.5, 0], ["O", "2i", 0.0924, 0.973, 0.75], ["O", "2i", 0.1749, 0.7164, 0.4505], ["O", "2i", 0.2161, 0.6853, 0.0421], ["O", "2i", 0.3022, 0.1958, 0.4532], ["O", "2i", 0.3094, 0.2004, 0.0466], ["O", "2i", 0.4092, 0.466, 0.7491]], "relaxed_in": "r²SCAN+U (U = 3 eV on Cu)", "starting_structure": "a calculated one from the Open Quantum Materials Database"}, "ground_state": {"method": "r²SCAN+U", "program": "our DFT code", "energy_above_hull_meV_per_atom": 22, "magnetic_order": "ferromagnetic", "kind_of_order_is_decided_in_this_method": false}, "notes_on_the_results": {"notes": ["Within 1.5 eV of the Fermi level the density of states, per eV and atom and averaged over about 0.1 eV, is highest (0.70) at −0.50 eV. It stays above half of that from −0.83 to −0.28 eV. Within 1.5 eV of the Fermi level it is lowest (0.000) at the upper end of that range.", "The remaining notes are on the crystal's structure and ground state.", "The magnetic order is undecided, since the lowest states are too close to rank with confidence.", "The electrons with a U may settle in several states, and this is the lowest that a search found in this cell.", "The crystal comes out as a metal with its U, which suits insulators: a U favours moments, and an order of charges or orbitals that would open a gap can be missed."]}, "run_times": {"this_property": ["Our DFT code, r²SCAN+U single point with density of states (20 atoms, 210 k-points, 1,188-point k-mesh for the density of states, spin-polarised): 5.0 min on 16 vCPUs (AMD EPYC)."]}}